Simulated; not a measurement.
{"formula": "Sr3ZnCoO6", "space_group": "C2/c", "property": "infrared spectrum", "method": {"name": "r²SCAN+U (U = 2.3 eV on Co), from the harmonic vibrations at Γ and the Born charges, with those charges from Berry phases, and with the electronic permittivity in PBEsol+U (U = 3.32 eV on Co)", "program": "dft", "known_error": "In our tests of r²SCAN on 200 measured infrared and Raman lines of 41 crystals, half of the frequencies were within 1.6% and nine in ten within 7%, soft ones worst, but no intensity was compared with a measurement; none of those tests was on a magnet."}, "notes": ["By symmetry, the optical modes are 14Ag + 16Bg, seen in Raman spectra alone; and 16Au + 17Bu, seen in infrared spectra alone.", "Only a few kinds of bond are examined in naming a mode's motion, so it may also stretch others.", "The lines are at their harmonic, transverse frequencies. Stability away from Γ wasn't calculated. Intensities are areas, averaged over directions and for a mole of the formula as it's written. A relative one has the largest as 100, and is null where symmetry forbids the line. Brackets give the direction of the field that is absorbed. Only the main shares of the kinetic energy are given.", "The remaining notes are on the crystal's structure and ground state.", "The crystal's structure is within 0.1 Å of space group R-3c.", "In our tests on oxides, the gap in r²SCAN with a U missed measured ones by 0.5 eV on average, and was about as often too wide as too narrow.", "r²SCAN+U can choose the wrong magnetic order, or give one to a crystal that really has none.", "With a U, an order of the d orbitals can distort a crystal far more than it really does."], "caution": "Some of these results are doubtful; see the notes after them.", "values": {"infrared_active_lines": 33, "strongest_line_cm-1": 258, "its_intensity_km_per_mol": 1218, "total_intensity_km_per_mol": 6893, "highest_polar_longitudinal_frequency_cm-1": 609, "lines": [{"frequency_cm-1": 109, "symmetry": "Bg", "relative_intensity": null, "raman_active": true, "kinetic_energy": "Zn 69%, Sr 27%"}, {"frequency_cm-1": 109, "symmetry": "Ag", "relative_intensity": null, "raman_active": true, "kinetic_energy": "Zn 68%, Sr 30%"}, {"frequency_cm-1": 119, "symmetry": "Bg", "relative_intensity": null, "raman_active": true, "kinetic_energy": "Sr 94%"}, {"frequency_cm-1": 122, "symmetry": "Ag", "relative_intensity": null, "raman_active": true, "kinetic_energy": "Sr 98%"}, {"frequency_cm-1": 123, "symmetry": "Au (∥ b)", "relative_intensity": 0, "raman_active": false, "kinetic_energy": "Sr 92%"}, {"frequency_cm-1": 124, "symmetry": "Bu (⊥ b)", "relative_intensity": 0, "raman_active": false, "kinetic_energy": "Sr 96%"}, {"frequency_cm-1": 127, "symmetry": "Bu (⊥ b)", "relative_intensity": 0, "raman_active": false, "kinetic_energy": "Sr 75%"}, {"frequency_cm-1": 133, "symmetry": "Ag", "relative_intensity": null, "raman_active": true, "kinetic_energy": "Sr 85%"}, {"frequency_cm-1": 135, "symmetry": "Bg", "relative_intensity": null, "raman_active": true, "kinetic_energy": "Sr 88%"}, {"frequency_cm-1": 137, "symmetry": "Au (∥ b)", "relative_intensity": 1, "raman_active": false, "kinetic_energy": "Zn 68%, Sr 17%"}, {"frequency_cm-1": 139, "symmetry": "Bu (⊥ b)", "relative_intensity": 1, "raman_active": false, "kinetic_energy": "Zn 57%, Sr 37%"}, {"frequency_cm-1": 155, "symmetry": "Bu (⊥ b)", "relative_intensity": 3, "raman_active": false, "kinetic_energy": "Zn 49%, Sr 37%"}, {"frequency_cm-1": 164, "symmetry": "Ag", "relative_intensity": null, "raman_active": true, "kinetic_energy": "Sr 87%"}, {"frequency_cm-1": 166, "symmetry": "Bg", "relative_intensity": null, "raman_active": true, "kinetic_energy": "Sr 87%"}, {"frequency_cm-1": 172, "symmetry": "Au (∥ b)", "relative_intensity": 0, "raman_active": false, "kinetic_energy": "Sr 88%"}, {"frequency_cm-1": 173, "symmetry": "Bu (⊥ b)", "relative_intensity": 1, "raman_active": false, "kinetic_energy": "Sr 60%, Co 19%"}, {"frequency_cm-1": 175, "symmetry": "Bg", "relative_intensity": null, "raman_active": true, "kinetic_energy": "Sr 69%, Zn 29%"}, {"frequency_cm-1": 176, "symmetry": "Au (∥ b)", "relative_intensity": 2, "raman_active": false, "kinetic_energy": "Sr 71%"}, {"frequency_cm-1": 193, "symmetry": "Ag", "relative_intensity": null, "raman_active": true, "kinetic_energy": "Sr 63%, O 32%"}, {"frequency_cm-1": 194, "symmetry": "Bg", "relative_intensity": null, "raman_active": true, "kinetic_energy": "Sr 89%"}, {"frequency_cm-1": 202, "symmetry": "Bg", "relative_intensity": null, "raman_active": true, "kinetic_energy": "O 96%"}, {"frequency_cm-1": 203, "symmetry": "Bu (⊥ b)", "relative_intensity": 21, "raman_active": false, "kinetic_energy": "O 39%, Co 37%, Sr 24%"}, {"frequency_cm-1": 207, "symmetry": "Au (∥ b)", "relative_intensity": 27, "raman_active": false, "kinetic_energy": "O 42%, Co 40%, Sr 18%"}, {"frequency_cm-1": 209, "symmetry": "Ag", "relative_intensity": null, "raman_active": true, "kinetic_energy": "O 68%, Sr 29%"}, {"frequency_cm-1": 219, "symmetry": "Au (∥ b)", "relative_intensity": 37, "raman_active": false, "kinetic_energy": "Sr 53%, O 29%, Co 18%"}, {"frequency_cm-1": 222, "symmetry": "Bu (⊥ b)", "relative_intensity": 44, "raman_active": false, "kinetic_energy": "Sr 50%, O 31%, Co 18%"}, {"frequency_cm-1": 224, "symmetry": "Bg", "relative_intensity": null, "raman_active": true, "kinetic_energy": "O 58%, Zn 24%, Sr 18%"}, {"frequency_cm-1": 231, "symmetry": "Bg", "relative_intensity": null, "raman_active": true, "kinetic_energy": "O 53%, Zn 29%, Sr 18%"}, {"frequency_cm-1": 241, "symmetry": "Ag", "relative_intensity": null, "raman_active": true, "kinetic_energy": "O 98%"}, {"frequency_cm-1": 252, "symmetry": "Ag", "relative_intensity": null, "raman_active": true, "kinetic_energy": "O 94%"}, {"frequency_cm-1": 258, "symmetry": "Bu (⊥ b)", "relative_intensity": 100, "raman_active": false, "kinetic_energy": "O 41%, Zn 38%"}, {"frequency_cm-1": 262, "symmetry": "Bg", "relative_intensity": null, "raman_active": true, "kinetic_energy": "O 85%"}, {"frequency_cm-1": 264, "symmetry": "Au (∥ b)", "relative_intensity": 0, "raman_active": false, "kinetic_energy": "Co 51%, O 44%"}, {"frequency_cm-1": 281, "symmetry": "Bu (⊥ b)", "relative_intensity": 3, "raman_active": false, "kinetic_energy": "O 96%"}, {"frequency_cm-1": 308, "symmetry": "Au (∥ b)", "relative_intensity": 0, "raman_active": false, "kinetic_energy": "O 96%"}, {"frequency_cm-1": 319, "symmetry": "Au (∥ b)", "relative_intensity": 0, "raman_active": false, "kinetic_energy": "O 99%"}, {"frequency_cm-1": 337, "symmetry": "Bu (⊥ b)", "relative_intensity": 0, "raman_active": false, "kinetic_energy": "O 99%"}, {"frequency_cm-1": 387, "symmetry": "Bu (⊥ b)", "relative_intensity": 0, "raman_active": false, "kinetic_energy": "O 97%"}, {"frequency_cm-1": 387, "symmetry": "Ag", "relative_intensity": null, "raman_active": true, "kinetic_energy": "O 100%"}, {"frequency_cm-1": 389, "symmetry": "Au (∥ b)", "relative_intensity": 0, "raman_active": false, "kinetic_energy": "O 99%"}, {"frequency_cm-1": 395, "symmetry": "Bg", "relative_intensity": null, "raman_active": true, "kinetic_energy": "O 100%"}, {"frequency_cm-1": 406, "symmetry": "Bu (⊥ b)", "relative_intensity": 7, "raman_active": false, "kinetic_energy": "O 80%, Co 20%"}, {"frequency_cm-1": 410, "symmetry": "Au (∥ b)", "relative_intensity": 5, "raman_active": false, "kinetic_energy": "O 79%, Co 21%"}, {"frequency_cm-1": 418, "symmetry": "Bg", "relative_intensity": null, "raman_active": true, "kinetic_energy": "O 97%"}, {"frequency_cm-1": 428, "symmetry": "Bg", "relative_intensity": null, "raman_active": true, "kinetic_energy": "O 100%"}, {"frequency_cm-1": 430, "symmetry": "Ag", "relative_intensity": null, "raman_active": true, "kinetic_energy": "O 99%"}, {"frequency_cm-1": 438, "symmetry": "Bu (⊥ b)", "relative_intensity": 24, "raman_active": false, "kinetic_energy": "O 76%, Co 24%"}, {"frequency_cm-1": 438, "symmetry": "Au (∥ b)", "relative_intensity": 20, "raman_active": false, "kinetic_energy": "O 78%, Co 21%"}, {"frequency_cm-1": 450, "symmetry": "Ag", "relative_intensity": null, "raman_active": true, "kinetic_energy": "O 99%", "motion": "stretches Co–O"}, {"frequency_cm-1": 462, "symmetry": "Bu (⊥ b)", "relative_intensity": 19, "raman_active": false, "kinetic_energy": "O 75%, Co 25%"}, {"frequency_cm-1": 465, "symmetry": "Bg", "relative_intensity": null, "raman_active": true, "kinetic_energy": "O 100%", "motion": "stretches Co–O"}, {"frequency_cm-1": 484, "symmetry": "Au (∥ b)", "relative_intensity": 39, "raman_active": false, "kinetic_energy": "O 64%, Co 36%", "motion": "stretches Co–O"}, {"frequency_cm-1": 489, "symmetry": "Ag", "relative_intensity": null, "raman_active": true, "kinetic_energy": "O 100%"}, {"frequency_cm-1": 490, "symmetry": "Bu (⊥ b)", "relative_intensity": 64, "raman_active": false, "kinetic_energy": "O 62%, Co 37%", "motion": "stretches Co–O"}, {"frequency_cm-1": 500, "symmetry": "Bu (⊥ b)", "relative_intensity": 65, "raman_active": false, "kinetic_energy": "O 64%, Co 34%", "motion": "stretches Co–O"}, {"frequency_cm-1": 502, "symmetry": "Bg", "relative_intensity": null, "raman_active": true, "kinetic_energy": "O 99%", "motion": "stretches Co–O"}, {"frequency_cm-1": 504, "symmetry": "Ag", "relative_intensity": null, "raman_active": true, "kinetic_energy": "O 99%", "motion": "stretches Co–O"}, {"frequency_cm-1": 526, "symmetry": "Au (∥ b)", "relative_intensity": 5, "raman_active": false, "kinetic_energy": "O 91%"}, {"frequency_cm-1": 534, "symmetry": "Bu (⊥ b)", "relative_intensity": 39, "raman_active": false, "kinetic_energy": "O 76%, Co 23%", "motion": "stretches Co–O"}, {"frequency_cm-1": 535, "symmetry": "Au (∥ b)", "relative_intensity": 8, "raman_active": false, "kinetic_energy": "O 65%, Co 34%", "motion": "stretches Co–O"}, {"frequency_cm-1": 546, "symmetry": "Au (∥ b)", "relative_intensity": 28, "raman_active": false, "kinetic_energy": "O 76%, Co 23%", "motion": "stretches Co–O"}, {"frequency_cm-1": 593, "symmetry": "Bg", "relative_intensity": null, "raman_active": true, "kinetic_energy": "O 99%", "motion": "stretches Co–O"}, {"frequency_cm-1": 606, "symmetry": "Ag", "relative_intensity": null, "raman_active": true, "kinetic_energy": "O 100%", "motion": "stretches Co–O"}]}, "structure": {"cell": {"a": 9.02, "b": 9.495, "c": 6.632, "beta": 93.65}, "sites": [["Sr", "4e", 0, 0.1143, 0.25], ["Sr", "8f", 0.1827, 0.4318, 0.3858], ["Zn", "4e", 0, 0.7476, 0.25], ["Co", "4c", 0.25, 0.25, 0], ["O", "8f", 0.0702, 0.3441, 0.0441], ["O", "8f", 0.1321, 0.0929, 0.9143], ["O", "8f", 0.2231, 0.3151, 0.7237]], "relaxed_in": "r²SCAN+U (U = 2.3 eV on Co)", "starting_structure": "a measured one from the Crystallography Open Database"}, "ground_state": {"method": "r²SCAN+U", "program": "dft", "energy_above_hull_meV_per_atom": 0, "magnetic_order": "antiferromagnetic", "kind_of_order_is_decided_in_this_method": false}, "notes_on_the_results": {"notes": ["HSE06 gave no electronic permittivity. The response to a field didn't converge with the k-points of our usual mesh, and no finer one was run. So PBEsol stood in for HSE06, with a U of 3.32 eV on Co. In our tests PBEsol+U's value was 8 to 34% above HSE06's in seven magnets, and 81% in one with a narrow gap, so it doesn't compare well with another crystal's in HSE06.", "The Born charges, as means over directions and each element's atoms, are 2.63 for Sr, 2.09 for Zn, 2.80 for Co and −2.13 for O. A line's dipole needn't follow from the mean Born charges, since their principal values run from 2.07 to 3.17 for Sr, from 1.25 to 3.74 for Zn, from 2.21 to 3.44 for Co and from −3.17 to −1.47 for O.", "The remaining notes are on the crystal's structure and ground state.", "The crystal's relaxation began in space group R-3c with 22 atoms in the primitive cell, and didn't keep that symmetry.", "The magnetic order is undecided, since the lowest states are too close to rank with confidence."]}, "run_times": {"this_property": ["r²SCAN+U finite-difference Γ-point phonons with their ground state (22 atoms, 54 k-points, spin-polarised): 78 min on 16 vCPUs (AMD EPYC).", "r²SCAN+U single point with Berry-phase polarisation, 34 runs (22 atoms, 5×5×5 k-mesh, spin-polarised): 3.1 to 5.0 min each on 16 vCPUs, summing to 2.3 h.", "HSE06 single point (22 atoms, 16 k-points, spin-polarised): 23 min on 16 vCPUs (AMD EPYC).", "HSE06 DFPT permittivity and Born charges with their ground state (22 atoms, 16 k-points, spin-polarised): 26 min on 32 vCPUs (AMD EPYC).", "PBEsol+U single point, 4 runs (22 atoms, spin-polarised): from 11 s (16 k-points, light settings) to 29 s (36 k-points) on 4 vCPUs (AMD EPYC), summing to 82 s.", "PBEsol+U single point (22 atoms, 128 k-points, spin-polarised): 27 s on 16 vCPUs (AMD EPYC).", "PBEsol+U search for the lowest filling of the orbitals, 2 runs (22 atoms, 12 k-points, spin-polarised, light settings): 16 to 95 s each on 4 vCPUs (AMD EPYC).", "PBEsol+U single point with band energies, 2 runs (22 atoms, 128 k-points, spin-polarised): 36 s (bands at 81 k-points) and 52 s (bands at 146 k-points) on 16 vCPUs (AMD EPYC).", "PBEsol+U DFPT permittivity and Born charges with their ground state (22 atoms, 96 k-points, 384-point k-mesh for the field's response in a reduced basis, spin-polarised): 7.4 min on 32 vCPUs (AMD EPYC).", "Together these used 82 vCPU-hours."]}}